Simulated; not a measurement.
{"formula": "Pd2Si", "space_group": "P-62m", "property": "relaxed structure and ground state", "method": {"name": "HSEsol", "program": "dft", "in_general": "The crystal is relaxed with density functional theory in a plane-wave PAW code, using HSEsol, a hybrid of PBEsol with a quarter of exact exchange at short range, with spin. DFT starts from a learned potential's guess (PET-MAD or PET-OMat) where that lies near the starting structure, and from the starting structure too where the guess goes far. A few collinear magnetic orders are tried wherever a moment survives, and the relaxation keeps the starting symmetry unless such an order lowers it. All this is at 0 K, for perfectly ordered crystals, without zero-point energy, spin–orbit coupling, a Hubbard U or long-range dispersion forces. Here r²SCAN relaxes each crystal first and searches its magnetic orders. HSEsol then relaxes it again on a coarser k-mesh, and its energy is corrected to the usual mesh by the change that r²SCAN shows between the two. In HSE06, where we tested it, that leaves an error of about 2 meV per atom in an insulator, and up to 20 in a metal. Where both functionals give a crystal no moments and a gap of over 0.15 eV, and r²SCAN shows that the coarser mesh displaces its structure, that is corrected in the same way.", "caveats": ["HSEsol keeps HSE06's screening length, which HSE06's authors chose partly by its agreement with 13 solids' measured band gaps."]}, "notes": ["HSEsol began from r²SCAN's result, and ran on a coarser k-mesh. Its energy is corrected to the usual mesh by the change that r²SCAN shows between the two, which in a metal leaves it uncertain by 5 to 20 meV per atom."], "structure": {"cell": {"a": 6.402, "c": 3.465}, "sites": [["Pd", "3f", 0.3938, 0, 0], ["Pd", "3g", 0.7352, 0, 0.5], ["Si", "1a", 0, 0, 0], ["Si", "2d", "1/3", "2/3", 0.5]], "relaxed_in": "HSEsol", "starting_structure": "a measured one from the Crystallography Open Database", "before_relaxation": {"space_group": "P-62m", "cell": {"a": 6.496, "c": 3.433}, "sites": [["Pd", "3f", 0.3938, 0, 0], ["Pd", "3g", 0.7364, 0, 0.5], ["Si", "1a", 0, 0, 0], ["Si", "2d", "1/3", "2/3", 0.5]]}}, "values": {"volume_Å3_per_atom": 13.66, "density_g_per_cm3": 9.76, "formation_energy_eV_per_atom": -0.885, "band_gap_eV": 0.0, "magnetic_order": "none"}, "measured": ["Measured at an unlisted temperature: a = 6.496 Å and c = 3.433 Å (Acta Chemica Scandinavica 20, 2381, 1966; COD 9017376). The relaxed volume is 2.0% smaller. In the measured cell, the relaxed fractional coordinates put every atom within 0.01 Å of its measured place."], "notes_on_the_results": {"notes": ["Relaxed Pd₂Si: space group P-62m, 9 atoms in the primitive cell, 13.66 Å³ per atom, 9.76 g/cm³", "Neighbours: Pd1 has 5 Si (1 at 2.52 and 4 at 2.62 Å) and 6 Pd (2 at 2.79 and 4 at 2.82 Å). Pd2 has 4 Si (2 at 2.38 and 2 at 2.42 Å) and 8 Pd (2 at 2.79, 4 at 2.82 and 2 at 2.94 Å) [distorted cuboctahedron]. Si1 has 9 Pd (6 at 2.42 and 3 at 2.52 Å) [tricapped trigonal prism]. Si2 has 9 Pd (3 at 2.38 and 6 at 2.62 Å). The shortest Si–Si distance is 3.46 Å.", "Formation energy: −0.885 eV per atom, from fcc Pd (space group Fm-3m, ferromagnetic in the lowest state that our search found in HSEsol, unlike the real metal) and Si (space group Fd-3m).", "Magnetism: no moments. No lower state with moments came from a search in r²SCAN, or from a start with high spins in HSEsol.", "r²SCAN had relaxed the crystal to 14.11 Å³ per atom.", "Band gap (HSEsol): none, so it is a metal."]}, "run_times": {"this_calculation": ["r²SCAN single point, 7 runs (9 atoms): from 5 s (112 k-points) to 76 s (360 k-points, spin-polarised, light settings) on 4 vCPUs, summing to 3.4 min.", "r²SCAN relaxation (9 atoms, 396 k-points, 5 steps): 95 s on 4 vCPUs (Intel Xeon).", "HSEsol single point, 3 runs (9 atoms, 112 k-points): from 22 s to 1.7 min (spin-polarised) on 16 vCPUs (AMD EPYC), summing to 3.0 min.", "HSEsol relaxation (9 atoms, 112 k-points, 5 steps): 3.3 min on 16 vCPUs (Intel Xeon).", "Together these used 2.0 vCPU-hours."]}}